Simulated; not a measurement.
{"formula": "TaNiTe5", "space_group": "Cmcm", "property": "relaxed structure and formation energy", "method": {"name": "r²SCAN+rVV10", "program": "dft", "known_error": "On layered crystals in our tests, it missed measured formation enthalpies by 0.08 eV per atom and volumes by 1.9% on average. Its competing phases and elements may have used any of our builds. Put on one zero, their energies agreed within 0.13 meV per atom in nine of ten, but about one magnetic run in fifty ended in another state."}, "notes": ["A learned potential took the relaxation's first steps, and DFT finished it. No distortion of lower symmetry was looked for, except any that an order of spins or orbitals brings, so the crystal may be unstable against one.", "The values with spin–orbit coupling rest on a further run, with no atom moved. All the others leave it out.", "The hull is built from a list of measured and predicted phases of these elements, in the same method. Most of those were relaxed by a learned potential and then loosely by DFT, which in a few left the potential's cell as it was.", "In our tests the cohesive energies of 22 transition metals missed by 0.4 eV per atom on average, and a compound carries its elements' errors in proportion.", "The states at the Fermi level are averaged over about 0.1 eV.", "A label such as Te1 counts that element's sites, in the structure's order.", "The formation energy is relative to ferromagnetic fcc Ni, bcc Ta and trigonal Te.", "Our list of phases has no other structure of this formula, so none was compared."], "structure": {"cell": {"a": 3.682, "b": 13.438, "c": 15.102}, "sites": [["Ni", "4a", 0, 0, 0], ["Ta", "4c", 0, 0.4884, 0.25], ["Te", "4c", 0, 0.8298, 0.25], ["Te", "8f", 0, 0.0993, 0.1446], ["Te", "8f", 0, 0.3957, 0.0741]], "relaxed_in": "r²SCAN+rVV10", "before_relaxation": {"source": "a calculated one from the Materials Project", "space_group": "Cmcm", "cell": {"a": 3.707, "b": 13.896, "c": 15.126}, "sites": [["Ni", "4a", 0, 0, 0], ["Ta", "4c", 0, 0.4911, 0.25], ["Te", "4c", 0, 0.8369, 0.25], ["Te", "8f", 0, 0.0978, 0.1445], ["Te", "8f", 0, 0.4, 0.0747]]}}, "values": {"formation_energy_eV_per_atom": -0.325, "energy_above_hull_meV_per_atom": 0, "cohesive_energy_eV_per_atom": 4.01, "band_gap_eV": 0.0, "states_at_fermi_level_per_eV_per_atom": 0.27, "unenhanced_sommerfeld_coefficient_mJ_per_K2_per_mol_of_atoms": 0.63, "density_g_per_cm3": 7.8, "volume_Å3_per_atom": 26.69, "magnetic_order": "none", "formation_energy_with_spin_orbit_eV_per_atom": -0.322, "band_gap_with_spin_orbit_eV": 0.0, "states_at_fermi_level_with_spin_orbit_per_eV_per_atom": 0.29, "dimensions_of_bonding": 2, "is_polar": false, "nearest_neighbours_Å": {"Ni–Te": 2.56, "Ta–Te": 2.82}, "neighbours": {"Ni": "6 Te (2 at 2.56 and 4 at 2.57 Å) [NiTe₆ octahedron, angles 85 to 95°]", "Ta": "8 Te (2 at 2.82, 4 at 2.85 and 2 at 2.93 Å)", "Te1": "2 Ta at 2.82 Å (82° apart) and 4 Te at 3.35 Å", "Te2": "1 Ni at 2.56 Å, 2 Ta at 2.85 Å and 1 Te at 3.18 Å", "Te3": "2 Ni at 2.57 Å (91° apart), 1 Ta at 2.93 Å and 2 Te at 3.35 Å"}, "shortest_distances_of_other_pairs_Å": {"Ni–Ni": 3.68, "Ta–Ta": 3.68}, "lowest_mixture_of_other_formulas": [{"formula": "TaTe4", "space_group": "P4/ncc", "share_of_atoms": 0.429, "formation_energy_eV_per_atom": -0.297, "structure_is_from": "the Materials Project"}, {"formula": "NiTe2", "space_group": "P-3m1", "share_of_atoms": 0.343, "formation_energy_eV_per_atom": -0.245, "structure_is_from": "the Materials Project"}, {"formula": "Ta2NiTe5", "space_group": "Cmcm", "share_of_atoms": 0.229, "formation_energy_eV_per_atom": -0.403, "structure_is_by_analogy": true}], "energy_above_that_mixture_meV_per_atom": -21}, "notes_on_the_results": {"notes": ["Through its 6 Te, Ni shares edges with 2 Ni and 4 Ta. Through its 8 Te, Ta shares faces with 2 Ta, and edges with 4 Ni.", "The strongest bonds, judged by their lengths, form layers, and the shortest contact between those is Te–Te at 3.94 Å.", "No lower state came from starting with parallel or opposed spins.", "Its electrons could fill whole bands, but these overlap the next by at least 1.94 eV."]}, "run_times": {"relaxation_and_ground_state": ["r²SCAN+rVV10 single point, 8 runs: from 11 s (14 atoms, 96 k-points, light settings) to 80 s (28 atoms, 48 k-points, spin-polarised, light settings) on 4 vCPUs, summing to 5.5 min.", "r²SCAN+rVV10 single point, 2 runs (28 atoms, 48 k-points, spin-polarised, light settings): 23 to 31 s each on 16 vCPUs (AMD EPYC).", "r²SCAN+rVV10 relaxation, 2 runs (14 atoms): 5 s (180 k-points, 7 steps) and 5 s (324 k-points, 6 steps) on one H100 GPU.", "r²SCAN+rVV10 single point with band energies (14 atoms, 225 k-points, bands at 124 k-points): 3 s on one H100 GPU.", "r²SCAN+rVV10 single point with density of states (14 atoms, 54 k-points, 432-point k-mesh for the density of states): 29 s on 4 vCPUs (AMD EPYC 9R45).", "r²SCAN+rVV10+SOC single point with density of states (14 atoms, 54 k-points, 432-point k-mesh for the density of states): 4 s on one H100 GPU.", "Together these used 38 vCPU-minutes and 17 s of an H100."]}}